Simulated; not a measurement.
{"formula": "AgHg2InS4", "space_group": "Cm", "property": "quasiparticle band gap", "method": {"name": "G₀W₀ from HSE06 with the DFT code's correction for the incomplete basis, without phonons or spin–orbit coupling", "program": "The DFT code, with the basis correction from", "known_error": "In our tests on 27 compounds of Ag, G₀W₀ from HSE06 with the basis correction and the self-energy's diagonal alone missed 14 measured band gaps by 0.3 eV on average (by 11% in the median) and by 0.8 at worst, and was too wide in 13 and too narrow in 1. It lay from 0.01 eV above to 1.25 eV above the 13 measured optical gaps, which excitons can lower, and differed from them by 20% in the median. Spin–orbit coupling was included in 1 of those tests."}, "notes": ["The remaining notes are on the crystal's structure and ground state.", "r²SCAN+rVV10 puts Cu's and Ag's filled d levels too high, so such a compound's gap is typically 0.6 to 1.1 eV too narrow, and can close."], "values": {"band_gap_eV": 1.06, "gap_type": "direct", "valence_top_at": "Γ", "conduction_bottom_at": "Γ", "least_direct_gap_eV": 1.06, "numerical_error_eV": 0.26, "quasiparticle_weight_at_valence_top": 0.75, "quasiparticle_weight_at_conduction_bottom": 0.79, "gap_between_the_same_states_in_HSE06_eV": 0.69, "gap_between_the_same_states_with_bare_exchange_eV": 6.3, "band_gap_with_spin_orbit_eV": null}, "structure": {"cell": {"a": 15.122, "b": 4.122, "c": 7.157, "beta": 116.71}, "sites": [["Ag", "2a", 0, 0, 0], ["Hg", "2a", 0.2372, 0, 0.8821], ["Hg", "2a", 0.75, 0, 0.4318], ["In", "2a", 0.4938, 0, 0.464], ["S", "2a", 0.0462, 0, 0.6952], ["S", "2a", 0.3098, 0, 0.2952], ["S", "2a", 0.5638, 0, 0.2175], ["S", "2a", 0.8135, 0, 0.818]], "relaxed_in": "r²SCAN+rVV10", "starting_structure": "a calculated one, made by putting other elements into a structure from the Materials Project or the Crystallography Open Database and relaxing it with the learned potential PET-OMat"}, "ground_state": {"method": "r²SCAN+rVV10", "program": "dft", "energy_above_hull_meV_per_atom": 42, "band_gap_eV": 0.0, "band_gap_with_spin_orbit_eV": 0.0, "magnetic_order": "none"}, "notes_on_the_results": {"notes": ["On 72 k-points, with the screening and the empty bands cut off at 100 eV, G₀W₀'s gap is an unconverged 0.71 eV between the final edge states. Extrapolating the mesh, from 36 and 72 points, changes that by +0.07 eV. The DFT code's own correction for the incomplete basis, taken from two further runs on that finer mesh, one without it and one with it and with the program's own choice of bands and screening cutoff, changes it by +0.29 eV. The numerical error is about ±0.26 eV, mostly from the basis. The basis's share of that error isn't measured for this crystal, but is taken as 40% of the correction, and at least 0.25 eV.", "The compact d levels of Ag converge very slowly with the basis in GW, so where they form a band edge, the gap rests on the DFT code's correction for that basis, and may be off by a few tenths of an eV.", "Spin–orbit coupling changes r²SCAN's gap by under 0.02 eV.", "The gap with spin–orbit coupling isn't given. The coupling's effect is taken from r²SCAN's band edges, and without a hybrid the crystal has hardly any gap.", "As is usual, this G₀W₀ takes only the self-energy's diagonal, and linearises the quasiparticle equation. The weights Z are from the runs without the basis correction.", "The DFT code gives the quasiparticle levels and their correction for the basis, and our own scripts extrapolate them in k-points and interpolate them onto a denser mesh of k-points."]}, "run_times": {"this_property": ["G₀W₀@HSE06 quasiparticle energies with their ground state (8 atoms, 36 k-points, 501 bands, 100 eV screening cutoff): 32 s on 16 vCPUs (AMD EPYC).", "G₀W₀@HSE06 quasiparticle energies with their ground state (8 atoms, 72 k-points, 501 bands, 100 eV screening cutoff): 36 s on 60 vCPUs (AMD EPYC).", "r²SCAN+rVV10 single point with band energies (8 atoms, 240 k-points, bands at 27 k-points): 10 s on 16 vCPUs (AMD EPYC).", "G₀W₀@HSE06 quasiparticle energies without the basis correction, with their ground state (8 atoms, 72 k-points, 501 bands, 100 eV screening cutoff): 11 min on 4 vCPUs (Intel Xeon).", "G₀W₀@HSE06 quasiparticle energies with the basis correction, with their ground state (8 atoms, 72 k-points, 304 bands, 100 eV screening cutoff): 9.4 min on 4 vCPUs (Intel Xeon).", "r²SCAN single point, 2 runs (8 atoms): 7 s (48 k-points) and 52 s (480 k-points) on 4 vCPUs (Intel Xeon).", "r²SCAN single point with band energies, 2 runs (8 atoms, 240 k-points): 39 s (bands at 5 k-points) and 75 s (bands at 296 k-points) on 4 vCPUs (Intel Xeon).", "r²SCAN+SOC single point with band energies, 2 runs (8 atoms, 135 k-points): 17 s (bands at 9 k-points) and 23 s (with a search for the band edges over many further k-points) on 16 vCPUs (AMD EPYC).", "r²SCAN single point with band energies, 2 runs (8 atoms): 15 s (135 k-points, bands at 9 k-points) and 19 s (240 k-points, bands at 2 k-points) on 4 vCPUs (AMD EPYC).", "Together these used 2.6 vCPU-hours."]}}